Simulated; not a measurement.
{"formula": "Rb2CaPuO6", "space_group": "Fm-3m", "property": "band gap", "method": {"name": "HSE06, without phonons or spin–orbit coupling, but for the values that name the coupling", "program": "dft", "known_error": "In our three tests on gaps that end in an empty f level, HSE06 without spin–orbit coupling lay 0 to 1.1 eV above the measured optical gap."}, "notes": ["HSE06's band edges were sought on its k-mesh, at points where the ground state's bands lie at or near their edges, and where its own levels pointed to a narrower gap. So a place that symmetry doesn't fix is usually taken from those bands, and is only rough.", "The change that spin–orbit coupling makes to the gap is from HSE06 made self-consistent with it.", "Coordinates of k are in the reciprocal axes of the conventional cell.", "The remaining notes are on the crystal's structure and ground state.", "The ground state's two gaps alone don't show whether spin–orbit coupling has inverted the bands."], "structure": {"cell": {"a": 8.636}, "sites": [["Rb", "8c", 0.25, 0.25, 0.25], ["Ca", "4a", 0, 0, 0], ["Pu", "4b", 0.5, 0.5, 0.5], ["O", "24e", 0.2725, 0, 0]], "relaxed_in": "r²SCAN", "starting_structure": "a calculated one from the Alexandria database"}, "values": {"band_gap_eV": 2.43, "gap_type": "indirect, but nearly direct", "valence_top_at": "near k = (0.8, 0.4, 0)", "conduction_bottom_at": "Γ", "least_direct_gap_eV": 2.44, "least_direct_gap_at": "near k = (0.4, 0.4, 0)", "band_gap_with_spin_orbit_eV": 2.03, "least_direct_gap_with_spin_orbit_eV": 2.04}, "ground_state": {"method": "r²SCAN", "program": "dft", "energy_above_hull_meV_per_atom": 44, "band_gap_eV": 0.65, "band_gap_with_spin_orbit_eV": 0.36, "magnetic_order": "none"}, "run_times": {"this_property": ["HSE06 single point with band energies (10 atoms, 5×5×5 k-mesh, bands at 4 k-points): 33 s on 16 vCPUs (AMD EPYC).", "HSE06+SOC single point with band energies (10 atoms, 5×5×5 k-mesh, bands at 2 k-points): 1.8 min on 16 vCPUs (AMD EPYC).", "Together these used 37 vCPU-minutes."]}}